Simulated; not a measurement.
{"formula": "TiPd8Ge2", "space_group": "C2/m", "property": "orbital make-up of the electronic states", "method": {"name": "r²SCAN, with Löwdin's projections of the states", "program": "our DFT code", "known_error": "In our tests on 61 crystals, our DFT code and VASP agreed within 0.05 eV on a centre and 1 point on a share nine times in ten, but another choice of orbitals often changes a share by 10 to 60% of itself, and typically moves a centre by 0.1 eV, or by 0.3 for an early metal's d and 0.7 for a metal's p."}, "notes": ["Our DFT code projects the states on free atoms' orbitals, made orthogonal by Löwdin's method, and our own script averages over energy, so counts and shares are approximate.", "A shell's centre is the mean energy of the middle 80% of its filled states, over all its element's atoms, and its marks are the means around their 10% and 90% points. Its count includes its share of the bonds, so a formally empty shell has one too.", "Energies are from the Fermi level, and states are counted down to −12 eV, or −17 for Ti 3d, Ge 4s and Ge 4p. A shell may have gaps between its marks, so its centre is a mean and needn't be a level. Weight in a distant band can pull a mark far out, and the centre too.", "Densities of states are of both spins, and are converged to about 5%, except beside narrow peaks and in dips. Those at the Fermi level are averaged over about 0.1 eV, so beside a steep edge they take in its tail.", "The rest of the states lies in shells that aren't named, such as most elements' outer s, or in no orbital, as between the atoms. Most metals' empty p shells aren't projected on, so their neighbours' counts and shares take in part of that weight."], "values": {"filled_shells": {"Ti 3d": {"electrons_per_atom": 2.6, "centre_eV": -2.37, "lower_mark_eV": -4.6, "upper_mark_eV": -0.3}, "Pd 4d": {"electrons_per_atom": 9.3, "centre_eV": -3.05, "lower_mark_eV": -5.0, "upper_mark_eV": -1.2}, "Ge 4s": {"electrons_per_atom": 1.4, "centre_eV": -9.22, "lower_mark_eV": -10.5, "upper_mark_eV": -2.1}, "Ge 4p": {"electrons_per_atom": 2.7, "centre_eV": -4.13, "lower_mark_eV": -6.0, "upper_mark_eV": -0.7}}, "states_at_the_fermi_level_per_eV_per_atom": 0.34, "mean_states_per_eV_per_atom_in_ranges_from_the_fermi_level": {"−1.5 to 0 eV": 0.84, "−0.3 to 0 eV": 0.46, "0 to 0.3 eV": 0.31, "0 to 1.5 eV": 0.49}, "shares_at_the_fermi_level_percent": {"Pd 4d": 37, "Ti 3d": 22, "Ge 4p": 19, "Ge 4s": 3, "the rest": 18}, "states_at_the_fermi_level_per_eV_per_atom_of_its_element": {"Ti 3d": 0.82, "Pd 4d": 0.18, "Ge 4s": 0.065, "Ge 4p": 0.36}}, "structure": {"cell": {"a": 14.081, "b": 4.057, "c": 6.397, "beta": 115.03}, "sites": [["Ti", "2a", 0, 0, 0], ["Pd", "4i", 0.1028, 0, 0.4593], ["Pd", "4i", 0.1738, 0, 0.9376], ["Pd", "4i", 0.3349, 0, 0.7563], ["Pd", "4i", 0.4677, 0, 0.2462], ["Ge", "4i", 0.3094, 0, 0.33]], "relaxed_in": "r²SCAN", "starting_structure": "a calculated one from the Alexandria database"}, "ground_state": {"method": "r²SCAN", "program": "our DFT code", "energy_above_hull_meV_per_atom": 52, "magnetic_order": "none"}, "notes_on_the_results": {"notes": ["Within 1.5 eV of the Fermi level the density of states, per eV and atom and averaged over about 0.1 eV, is highest (1.33) at the lower end of that range. Within 1.5 eV of the Fermi level it is lowest (0.26) at +0.65 eV."]}, "run_times": {"this_property": ["Our DFT code, r²SCAN single point with density of states (11 atoms, 486 k-points, 3,468-point k-mesh for the density of states): 54 s on 16 vCPUs (AMD EPYC)."]}}